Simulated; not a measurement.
{"formula": "SrSn2Se4", "space_group": "Fdd2", "property": "relaxed structure and ground state", "method": {"name": "PBE", "program": "VASP 6.6.1", "in_general": "The crystal is relaxed with density functional theory in VASP, a plane-wave PAW code, using PBE, a GGA functional, with spin. DFT starts from a learned potential's guess (PET-MAD or PET-OMat) where that lies near the starting structure, and from the starting structure too where the guess goes far. A few collinear magnetic orders are tried wherever a moment survives, and the relaxation keeps the starting symmetry unless such an order lowers it. All this is at 0 K, for perfectly ordered crystals, without zero-point energy, spin–orbit coupling, a Hubbard U or long-range dispersion forces. VASP gives the energies, forces and stresses, and our own optimiser moves the atoms and the cell, with the stress corrected for the finite cutoff."}, "structure": {"cell": {"a": 21.658, "b": 21.868, "c": 14.772}, "sites": [["Sr", "8a", 0, 0, 0], ["Sr", "8a", 0, 0, 0.4824], ["Sr", "16b", 0.0075, 0.2448, 0.9912], ["Sn", "16b", 0.0659, 0.1248, 0.2063], ["Sn", "16b", 0.0824, 0.3741, 0.2715], ["Sn", "16b", 0.1122, 0.3775, 0.7525], ["Sn", "16b", 0.1129, 0.1253, 0.7437], ["Se", "16b", 0.0278, 0.3756, 0.5963], ["Se", "16b", 0.0289, 0.1223, 0.8682], ["Se", "16b", 0.0272, 0.1272, 0.3712], ["Se", "16b", 0.0312, 0.3742, 0.0739], ["Se", "16b", 0.1131, 0.222, 0.6446], ["Se", "16b", 0.1128, 0.0311, 0.6389], ["Se", "16b", 0.1231, 0.219, 0.1405], ["Se", "16b", 0.1236, 0.0296, 0.1449]], "relaxed_in": "PBE", "starting_structure": "a measured one from the Crystallography Open Database", "before_relaxation": {"space_group": "Fdd2", "cell": {"a": 21.892, "b": 21.893, "c": 13.547}, "sites": [["Sr", "8a", 0, 0, 0], ["Sr", "8a", 0, 0, 0.4948], ["Sr", "16b", 0.0018, 0.2473, 0.9958], ["Sn", "16b", 0.0683, 0.1254, 0.2067], ["Sn", "16b", 0.0741, 0.3748, 0.2785], ["Sn", "16b", 0.1127, 0.3761, 0.7489], ["Sn", "16b", 0.114, 0.1246, 0.7488], ["Se", "16b", 0.0317, 0.3755, 0.6107], ["Se", "16b", 0.0337, 0.1231, 0.8794], ["Se", "16b", 0.0359, 0.127, 0.3844], ["Se", "16b", 0.0369, 0.3743, 0.0979], ["Se", "16b", 0.1205, 0.2153, 0.6332], ["Se", "16b", 0.121, 0.0355, 0.6299], ["Se", "16b", 0.1222, 0.2156, 0.1301], ["Se", "16b", 0.1227, 0.034, 0.1329]]}}, "values": {"volume_Å3_per_atom": 31.23, "density_g_per_cm3": 4.87, "formation_energy_eV_per_atom": -0.832, "band_gap_eV": 1.02, "least_direct_gap_eV": 1.05, "magnetic_order": "none"}, "measured": ["The calculation began from the structure of COD 4000406 (Assoud et al., Chemistry of Materials, 2004, doi:10.1021/cm0499242)."], "notes_on_the_results": {"notes": ["Relaxed SrSn₂Se₄: space group Fdd2, 56 atoms in the primitive cell, 31.23 Å³ per atom, 4.87 g/cm³", "Neighbours: Sr1, Sr2 and Sr3 have 8 Se at 3.12 to 3.53 Å. Sn1 and Sn4 have 4 Se at 2.57 to 2.60 Å [SnSe₄, with angles of 98 to 120°]. Sn2 has 4 Se at 2.81 to 3.12 Å [SnSe₄, with angles of 87 to 135°]. Sn3 has 5 Se (4 at 2.94 to 3.08 and 1 at 3.49 Å) [2 more Se at 3.69 to 3.75 Å]. Se1, Se4, Se6 and Se8 have 2 Sn (1 at 2.58 to 2.60 and 1 at 2.92 to 3.12 Å) and 2 Sr at 3.12 to 3.49 Å. Se2 and Se7 have 2 Sn at 2.59 to 2.89 Å (79 to 104° apart) and 2 Sr at 3.26 to 3.38 Å. Se3 has 3 Sn (1 at 2.58, 1 at 3.08 and 1 at 3.49 Å) and 2 Sr at 3.28 and 3.40 Å. Se5 has 2 Sn at 2.57 and 3.00 Å and 2 Sr at 3.29 and 3.53 Å. The shortest Sn–Sn distance is 3.51 Å.", "DFT ends in this structure from the starting structure. From a learned potential's guess it ends instead in another form, with space group Fdd2 and 31.76 Å³ per atom, which is 7 meV per atom lower.", "Written out, that form is {\"group\": \"Fdd2\", \"cell\": {\"a\": 21.588, \"b\": 21.587, \"c\": 15.266}, \"sites\": [[\"Sr\", \"8a\", 0, 0, 0], [\"Sr\", \"8a\", 0, 0, 0.4753], [\"Sr\", \"16b\", 0.0047, 0.2461, 0.9915], [\"Sn\", \"16b\", 0.0593, 0.1249, 0.1923], [\"Sn\", \"16b\", 0.0784, 0.3754, 0.2756], [\"Sn\", \"16b\", 0.1025, 0.3753, 0.7775], [\"Sn\", \"16b\", 0.1151, 0.1253, 0.7533], [\"Se\", \"16b\", 0.0349, 0.3748, 0.5906], [\"Se\", \"16b\", 0.0316, 0.1224, 0.8746], [\"Se\", \"16b\", 0.0181, 0.1267, 0.3504], [\"Se\", \"16b\", 0.027, 0.3765, 0.0729], [\"Se\", \"16b\", 0.1122, 0.2216, 0.6531], [\"Se\", \"16b\", 0.1129, 0.0307, 0.6498], [\"Se\", \"16b\", 0.1217, 0.2193, 0.138], [\"Se\", \"16b\", 0.122, 0.0303, 0.1393]]}", "Neighbours in that form: Sr1 and Sr3 have 8 Se at 3.11 to 3.60 Å. Sr2 has 8 Se at 3.11 to 3.67 Å. Sn1 and Sn4 have 4 Se at 2.56 to 2.59 Å [SnSe₄ tetrahedron, angles 103 to 119°]. Sn2 has 4 Se (3 at 2.81 to 2.89 and 1 at 3.29 Å) [SnSe₄, with angles of 89 to 134°; 1 more Se at 3.80 Å]. Sn3 has 4 Se at 2.83 to 3.21 Å [SnSe₄, with angles of 86 to 135°; 3 more Se at 3.83 to 3.89 Å]. Se1 and Se4 have 2 Sn (1 at 2.56 and 1 at 3.21 to 3.29 Å) and 2 Sr at 3.11 to 3.14 Å. Se2, Se3 and Se7 have 2 Sn at 2.57 to 2.87 Å (80 to 102° apart) and 2 Sr at 3.26 to 3.52 Å. Se5 and Se8 have 2 Sn (1 at 2.58 and 1 at 2.89 to 2.93 Å) (79 to 80° apart) and 2 Sr at 3.23 to 3.60 Å. Se6 has 2 Sn at 2.58 and 2.87 Å (80° apart) and 2 Sr at 3.27 and 3.67 Å. The shortest Sn–Sn distance is 3.52 Å and Sr–Sn 3.96 Å.", "What follows is of the first structure, and not of that form.", "Formation energy: −0.832 eV per atom, from fcc Sr (space group Fm-3m), grey Sn (space group Fd-3m) and trigonal Se (space group P3_121).", "Magnetism: no moments survive from a start with parallel spins.", "Band gap (PBE): 1.02 eV, indirect, from a point near k = (0, 0.75, 0) to a point near k = (0, 0, 0.5). The least direct gap is 1.05 eV, at a point near k = (0, 0, 0.47). Here k is in the reciprocal axes of the conventional cell."]}, "run_times": {"this_calculation": ["The learned potential PET-MAD, first guess at the structure, which DFT may not use (56 atoms): 29 s on 4 vCPUs (AMD EPYC).", "VASP, PBE single point, 4 runs (56 atoms): from 13 min (4 k-points, spin-polarised, light settings) to 21 min (16 k-points) on 32 vCPUs (AMD EPYC), summing to 63 min.", "The learned potential PET-OMat, finite-difference Hessian to precondition DFT's relaxation, 4 runs (56 atoms): 16 to 22 s each on 4 vCPUs (AMD EPYC), summing to 76 s.", "VASP, PBE relaxation, 4 runs (56 atoms, 4 k-points): from 22 min (3 steps) to 1.8 h (16 steps) on 32 vCPUs, summing to 3.4 h.", "VASP, PBE single point with band energies (56 atoms, 2×2×2 k-mesh, bands at 37 k-points): 57 min on 32 vCPUs (AMD EPYC).", "Together these used 173 vCPU-hours."]}}